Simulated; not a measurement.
{"formula": "Sc6Mg5In", "space_group": "Cmmm", "property": "relaxed structure and formation energy", "method": {"name": "r²SCAN", "program": "dft", "known_error": "On alloys and other crystals with few anions or none in our tests, it missed measured formation enthalpies by 0.05 eV per atom and volumes by 1.5% on average. Its competing phases and elements may have used any of our builds. Put on one zero, their energies agreed within 0.13 meV per atom in nine of ten, but about one magnetic run in fifty ended in another state."}, "notes": ["A learned potential took the relaxation's first steps, and DFT finished it. No distortion of lower symmetry was looked for, except any that an order of spins or orbitals brings, so the crystal may be unstable against one.", "The hull is built from a list of measured and predicted phases of these elements, in the same method. Most of those were relaxed by a learned potential and then loosely by DFT, which in a few left the potential's cell as it was.", "In our tests the cohesive energies of 22 transition metals missed by 0.4 eV per atom on average, and a compound carries its elements' errors in proportion.", "The states at the Fermi level are averaged over about 0.1 eV.", "A label such as Sc1 counts that element's sites, in the structure's order.", "The formation energy is relative to hcp Sc (ferromagnetic in r²SCAN, unlike the real metal; the moments lower that metal by about 40 meV per Sc atom), hcp Mg and tetragonal In.", "Our list of phases has no other structure of this formula, so none was compared."], "caution": "Some of these results are doubtful; see the notes after them.", "values": {"formation_energy_eV_per_atom": -0.148, "energy_above_hull_meV_per_atom": 3, "cohesive_energy_eV_per_atom": 3.07, "band_gap_eV": 0.0, "states_at_fermi_level_per_eV_per_atom": 0.9, "unenhanced_sommerfeld_coefficient_mJ_per_K2_per_mol_of_atoms": 2.11, "density_g_per_cm3": 3.05, "volume_Å3_per_atom": 22.97, "magnetic_order": "antiferromagnetic", "kind_of_order_is_decided_in_this_method": false, "net_moment_μB_per_formula_unit": 0.0, "dimensions_of_bonding": 3, "is_polar": false, "nearest_neighbours_Å": {"Sc–Mg": 3.07, "Sc–In": 3.1}, "neighbours": {"Sc1": "6 Mg (4 at 3.10 and 2 at 3.14 Å), 2 In at 3.10 Å and 6 Sc (1 at 3.55, 1 at 3.56 and 4 at 3.59 Å)", "Sc2": "7 Mg (1 at 3.07, 5 at 3.10 and 1 at 3.11 Å), 1 In at 3.10 Å and 6 Sc at 3.55 to 3.60 Å", "Mg1": "8 Sc at 3.10 Å, 2 In at 3.56 Å and 4 Mg at 3.59 Å", "Mg2": "8 Sc (6 at 3.10 and 2 at 3.11 Å) and 6 Mg (2 at 3.56, 2 at 3.59 and 2 at 3.60 Å)", "Mg3": "8 Sc (2 at 3.07, 4 at 3.10 and 2 at 3.14 Å), 4 Mg (2 at 3.53 and 2 at 3.56 Å) and 2 In at 3.63 Å", "In": "8 Sc at 3.10 Å and 6 Mg (2 at 3.56 and 4 at 3.63 Å)"}, "lowest_mixture_of_other_formulas": [{"formula": "Sc3In", "space_group": "P6_3/mmc", "share_of_atoms": 0.333, "formation_energy_eV_per_atom": -0.382, "structure_is_from": "the Materials Project"}, {"formula": "ScMg", "space_group": "Pm-3m", "share_of_atoms": 0.333, "formation_energy_eV_per_atom": -0.039, "structure_is_from": "the Materials Project"}, {"formula": "ScMg3", "space_group": "P6_3/mmc", "share_of_atoms": 0.333, "formation_energy_eV_per_atom": -0.033, "structure_is_from": "the Materials Project"}], "energy_above_that_mixture_meV_per_atom": 3}, "structure": {"cell": {"a": 5.082, "b": 15.257, "c": 7.111}, "sites": [["Sc", "4k", 0, 0, 0.2497], ["Sc", "8n", 0, 0.3337, 0.2498], ["Mg", "2b", 0.5, 0, 0], ["Mg", "4i", 0, 0.1665, 0], ["Mg", "4j", 0, 0.1698, 0.5], ["In", "2c", 0.5, 0, 0.5]], "relaxed_in": "r²SCAN", "before_relaxation": {"source": "a calculated one from the Alexandria database", "space_group": "Cmmm", "cell": {"a": 5.065, "b": 15.238, "c": 7.134}, "sites": [["Sc", "4k", 0, 0, 0.2486], ["Sc", "8n", 0, 0.3331, 0.2488], ["Mg", "2b", 0.5, 0, 0], ["Mg", "4i", 0, 0.1662, 0], ["Mg", "4j", 0, 0.1696, 0.5], ["In", "2c", 0.5, 0, 0.5]]}}, "notes_on_the_results": {"notes": ["The relaxed crystal is itself among the listed phases, one from Alexandria.", "The magnetic order is undecided, since the lowest states are too close to rank with confidence. DFT often gives a metal weak moments that the real one lacks, so this one's may not be real.", "In its magnetic order, a distortion strains the crystal by up to 1.0% and shifts atoms by up to 0.01 Å, which is averaged out in the structure that is given."]}, "run_times": {"relaxation_and_ground_state": ["The learned potential PET-MAD, first guess at the structure, which DFT may not use (12 atoms): 12 s on 4 vCPUs (AMD EPYC).", "r²SCAN single point, 4 runs (12 atoms): from 11 s (144 k-points, light settings) to 57 s (144 k-points, spin-polarised, light settings) on 4 vCPUs (AMD EPYC), summing to 2.1 min.", "r²SCAN single point, 16 runs (spin-polarised): from 9 s (12 atoms, 160 k-points, light settings) to 90 s (24 atoms, 96 k-points, light settings) on 16 vCPUs (AMD EPYC), summing to 12 min.", "r²SCAN relaxation, 2 runs (spin-polarised): 23 s (12 atoms, 144 k-points, 4 steps) and 3.1 min (24 atoms, 210 k-points, 5 steps) on 16 vCPUs (AMD EPYC).", "r²SCAN single point with band energies (24 atoms, 210 k-points, bands at 141 k-points, spin-polarised): 2.0 min on 16 vCPUs (AMD EPYC).", "Together these used 4.7 vCPU-hours."]}}